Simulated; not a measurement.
{"material": "MnSb on Si(111)", "family": "metallic compounds on silicon and germanium", "design": {"semiconductor": "Si", "face": "(111)", "contact": "MnSb"}, "method": "Our DFT code. The contact is strained by up to 7% to fit the semiconductor's face, in up to eight orientations. For each, the learned potential PET-MAD searches where the two crystals end and how their outer atoms lie. Cells are ranked by its interface energy plus its energy for straining 1 nm of the contact. The lowest four, of those within 0.4 J/m² of the lowest, are relaxed in r²SCAN with PAW at 480 eV. Each alternates semiconductor and contact, with no vacuum and two interfaces, which are searched separately. Unless the face is polar, its barrier is the mean of the two. The electrostatic potential in the semiconductor's middle places the bulk's HSE06 band edges against r²SCAN's Fermi level, and the result is the mean over the cells. A cell's k-mesh is shifted to leave out the zone's centre and its other high-symmetry points, so that r²SCAN's narrow gap holds the Fermi level back less. VASP supplied the edges' small steps from the k-mesh to the true extrema, and the valence edge's rise by spin–orbit coupling.", "check_against_measurements": {"summary": "This method failed its comparison with measurements on such contacts. Against published barriers of 12 compound contacts on Si and Ge, half of them sputtered nitrides and most with one reading, it was 0.30 eV off (root mean square). The difference between two contacts was 0.36 eV off, which is worse than the 0.26 eV of predicting none, and had the right sign in only 7 of 18 pairs that differ by 0.2 eV or more. Three of the nitrides, including the worst miss, had an amorphous layer at the interface, which the calculation lacks, but it fails without them too. SiGe and interface energies are unchecked. So these values are this method's, and aren't known to be a real contact's.", "properties": {}}, "no_result": "1 of its 1 cells gave no result, as their electrons didn't reach self-consistency, their distances or energies were impossible, or their runs were lost.", "run_times": ["structure search with the learned potential PET-MAD (239 atoms): 1,270 s on 16 vCPUs (AMD EPYC)."]}